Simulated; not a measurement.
{"material": "amorphous Sb₅₀P₁₁Se₃₉", "family": "selector and phase-change alloys", "design": {"base": "Sb", "second": "Se", "second_percent": 39, "third": "P", "third_percent": 11, "fourth": null, "fourth_percent": 0}, "nominal_atomic_percent": {"P": 11.0, "Sb": 50.0, "Se": 39.0}, "method": "One cell of this glass, which learned potentials quenched from the melt and DFT then relaxed. One cell's values scatter about the glass's. The melts were cooled under a load, which was chosen to bring six trial glasses near their measured densities. So fast a quench leaves more disorder than a real glass has, and the composition may really crystallise or unmix. VASP then calculated the cells in r²SCAN+rVV10 at one k-point, without spin. A cell counts as relaxed if no force is over 0.15 eV/Å. A learned potential proposes how the ions follow a strain or a field, and directions in which it slides are pinned. That can leave one cell's modulus a fifth too high. The moduli are Voigt's averages, an upper bound. Neighbours are counted within 0.4 Å of the sum of their covalent radii but not across four-membered rings, and their means are over the atoms. The mean bond length averages each kind of bond's median. The formation energy is from the elements' crystals and molecules, whose runs had their own cutoff and k-meshes, with no correction. The electrons' responses are plain r²SCAN's. The spectrum is of independent electrons on a finer mesh, with the empty bands raised by HSE06's shift. Tauc's line is fitted where α is 100,000 to 400,000 per cm. The index is at 1550 nm, from that spectrum alone. The index leaves out the defects' absorption, below the Tauc gap or under 0.25 eV in r²SCAN. A nearly gapless cell's index can be a fifth from the others'.", "check_against_measurements": {"summary": "Against measurements on chalcogenide films and glasses, this method's mean error, and its root-mean-square error in a change, were: density 3% low and 4% (32 cases, and 1 with no value); Young's modulus 14% low and 20% (32 cases); index 7% high and 11% (18 cases); dielectric constant κ 4% high and 24% (8 cases, and 2 with no value); Tauc gap 22% low and 29% (27 cases). Over amorphous materials of all sorts, they were 1% high and 2% for 50 bond lengths, and 1% high and 13% for 53 coordination numbers. Between like materials the Tauc gap did no better than predicting no change. There were too few cases to judge dielectric constant κ. No formation energy or thermal conductivity was compared.", "properties": {"density": {"bar": "met", "least_change_taken_as_resolved": "10%"}, "Young's modulus": {"bar": "missed, with an error in a change of 20%, against a bar of 13% and 44% for predicting no change", "least_change_taken_as_resolved": "22%"}, "refractive index": {"bar": "missed, with an error in a change of 11%, against a bar of 3.5% and 22% for predicting no change", "least_change_taken_as_resolved": "13%"}, "mean bond length": {"bar": "missed, with an error in a change of 2.7% among films, against a bar of 2% and 22% for predicting no change", "least_change_taken_as_resolved": "4%"}, "mean coordination number": {"bar": "missed, with an error in a change of 13% (15% among films), against a bar of 10% and 69% for predicting no change", "least_change_taken_as_resolved": "17%"}}, "failed": {"Tauc gap, between like materials": "an error in a change of 29%, against a bar of 9% and 24% for predicting no change"}}, "atoms_in_the_cell": {"P": 11, "Sb": 49, "Se": 38}, "density_g_per_cm3": 5.441, "youngs_modulus_gpa": 28.843, "mean_coordination": 2.878, "mean_bond_length_angstrom": 2.7, "formation_energy_ev_per_atom": -0.059, "bulk_modulus_gpa": 25.377, "shear_modulus_gpa": 11.004, "failures": [], "structure_from_the_learned_potential": {"cubic_cell_side_angstrom": 13.963, "positions_angstrom": {"P": [[11.078, 2.603, 3.127], [5.444, 3.1, 5.017], [5.229, 6.26, 6.638], [7.483, 2.478, 4.4], [6.871, 2.075, 2.332], [5.313, 4.849, 3.686], [9.742, 4.139, 2.353], [8.523, 4.418, 4.131], [5.366, 4.087, 7.016], [7.143, 5.96, 3.335], [4.104, 6.366, 4.677]], "Sb": [[11.753, 10.17, 9.252], [0.103, 0.853, 3.743], [9.949, 8.045, 2.511], [4.936, 8.556, 2.039], [8.255, 10.676, 0.059], [2.994, 3.325, 9.09], [9.544, 5.672, 8.887], [4.736, 3.466, 1.531], [8.082, 10.016, 11.151], [6.466, 10.67, 7.647], [7.585, 3.223, 8.045], [2.73, 12.768, 10.326], [2.293, 9.257, 3.058], [13.116, 13.665, 13.649], [11.554, 5.963, 1.225], [13.792, 2.831, 6.26], [3.686, 11.76, 7.545], [2.479, 11.852, 1.234], [8.454, 10.678, 3.833], [0.806, 6.757, 2.82], [8.542, 3.057, 0.348], [9.418, 6.968, 11.556], [0.681, 7.98, 6.505], [1.196, 3.935, 12.419], [3.768, 13.428, 3.243], [11.824, 8.612, 11.774], [11.683, 7.029, 7.424], [8.769, 12.57, 7.352], [1.993, 13.766, 13.033], [4.894, 0.086, 6.266], [12.229, 0.989, 7.835], [4.148, 10.241, 11.615], [3.97, 6.945, 13.723], [13.307, 3.621, 2.325], [8.339, 13.688, 12.663], [7.494, 7.099, 5.687], [6.466, 13.537, 2.07], [1.741, 7.329, 10.223], [10.756, 4.694, 12.693], [10.027, 10.222, 6.257], [12.035, 9.942, 1.703], [13.216, 4.789, 8.602], [5.74, 7.017, 9.705], [1.54, 13.033, 5.793], [11.064, 3.519, 5.566], [6.907, 3.408, 10.887], [12.026, 11.821, 4.94], [4.633, 1.438, 10.567], [13.744, 12.062, 10.424]], "Se": [[10.579, 12.118, 2.737], [3.176, 2.19, 13.037], [8.291, 8.102, 0.517], [3.52, 5.185, 11.013], [13.49, 7.652, 0.525], [2.851, 9.174, 5.611], [6.273, 9.331, 5.173], [10.81, 10.721, 13.215], [6.218, 4.946, 0.113], [12.935, 9.337, 4.292], [12.344, 0.138, 11.127], [9.761, 11.859, 9.91], [13.596, 12.677, 7.564], [2.289, 5.357, 1.145], [10.949, 3.538, 9.447], [8.745, 1.555, 10.857], [11.664, 6.065, 5.029], [5.975, 0.398, 13.499], [10.597, 0.416, 5.926], [7.706, 8.454, 8.564], [6.261, 0.814, 8.372], [0.122, 12.524, 2.296], [7.319, 12.833, 4.84], [13.323, 6.076, 11.021], [2.183, 8.733, 12.897], [1.865, 6.033, 7.906], [2.218, 5.206, 4.836], [2.424, 1.642, 2.9], [9.838, 0.738, 0.568], [0.761, 2.47, 10.232], [6.101, 8.123, 12.049], [3.94, 8.838, 9.185], [0.616, 9.433, 8.678], [5.188, 10.703, 0.542], [2.544, 1.257, 6.823], [13.106, 2.702, 13.838], [0.134, 11.234, 12.936], [6.271, 11.714, 10.389]]}}, "structure_relaxed_by_dft": {"cubic_cell_side_angstrom": 14.162, "positions_angstrom": {"P": [[11.257, 2.608, 3.366], [5.466, 3.129, 5.027], [5.236, 6.275, 6.637], [7.488, 2.449, 4.431], [7.013, 2.019, 2.352], [5.425, 4.882, 3.671], [9.931, 4.123, 2.553], [8.583, 4.367, 4.247], [5.33, 4.112, 7.028], [7.294, 5.963, 3.418], [4.183, 6.406, 4.659]], "Sb": [[11.857, 10.291, 9.261], [0.454, 0.851, 3.88], [10.052, 8.231, 2.448], [5.005, 8.496, 2.024], [8.318, 10.817, 14.062], [2.904, 3.314, 9.214], [9.693, 5.821, 9.073], [4.996, 3.455, 1.437], [8.013, 10.223, 11.21], [6.69, 10.864, 6.988], [7.578, 3.383, 8.159], [2.603, 13.014, 10.765], [2.334, 9.198, 3.014], [13.113, 13.828, 13.94], [11.699, 6.049, 1.442], [13.917, 2.959, 6.356], [4.126, 12.156, 7.826], [2.504, 11.901, 1.348], [8.721, 10.909, 3.796], [0.859, 6.65, 2.786], [8.854, 3.206, 0.311], [9.605, 7.153, 11.734], [0.717, 8.064, 6.607], [1.138, 3.961, 12.505], [3.913, 13.469, 3.348], [11.995, 8.851, 11.849], [11.887, 7.066, 7.649], [9.183, 12.791, 7.509], [1.957, 14.008, 13.418], [5.097, 0.301, 6.424], [12.589, 0.995, 8.005], [4.208, 10.539, 11.795], [3.942, 7.094, 13.843], [13.576, 3.308, 2.442], [8.282, 14.019, 12.713], [7.541, 7.088, 5.8], [6.548, 13.68, 2.083], [1.642, 7.518, 10.392], [10.91, 4.947, 13.065], [10.15, 10.315, 6.283], [12.282, 9.942, 1.549], [13.391, 4.786, 8.835], [5.684, 7.345, 9.74], [1.881, 13.009, 6.074], [11.183, 3.625, 5.768], [6.653, 3.791, 10.929], [12.38, 11.652, 4.931], [4.672, 1.552, 10.749], [13.932, 12.186, 10.716]], "Se": [[10.847, 12.284, 2.894], [3.172, 2.242, 13.118], [8.395, 8.258, 0.461], [3.275, 5.205, 11.143], [13.579, 7.738, 0.479], [2.772, 9.406, 5.586], [6.322, 9.243, 4.938], [10.902, 10.871, 13.333], [6.63, 4.878, 0.038], [13.137, 9.285, 4.121], [12.542, 0.083, 11.402], [10.165, 12.297, 9.889], [14.004, 12.957, 7.823], [2.349, 5.409, 1.038], [11.069, 3.617, 9.544], [8.656, 2.227, 11.502], [11.612, 6.174, 5.213], [5.894, 0.282, 13.775], [10.816, 0.339, 6.218], [7.648, 8.545, 8.55], [6.477, 0.973, 8.579], [0.169, 12.81, 2.385], [7.223, 12.784, 4.959], [13.533, 6.253, 11.19], [2.258, 8.929, 13.188], [1.888, 6.236, 8.068], [2.245, 5.3, 4.881], [2.722, 1.548, 2.822], [9.903, 0.582, 0.411], [0.702, 2.394, 10.368], [6.233, 8.372, 12.117], [3.902, 9.222, 9.373], [0.507, 9.598, 8.736], [5.289, 10.773, 0.807], [2.65, 1.245, 6.863], [13.25, 2.583, 14.138], [0.139, 11.451, 13.246], [6.27, 12.006, 10.54]]}}, "run_times": ["melt and quench on a learned NEP in LAMMPS, and an anneal on PET-MAD-S 1.6, 6 runs (98 to 102 atoms): 882 to 1,330 s each on 4 vCPUs (AMD EPYC).", "r²SCAN+rVV10 relaxation in VASP, 6 runs (98 to 102 atoms): 762 to 1,242 s each on 16 vCPUs (AMD EPYC, Intel Xeon).", "r²SCAN response to a field in VASP, 2 runs (98 to 102 atoms): 1,586 to 2,875 s each on 16 vCPUs (AMD EPYC, Intel Xeon).", "r²SCAN+rVV10 force constants in VASP, 2 runs (98 to 102 atoms): 415 to 419 s each on 16 vCPUs (Intel Xeon).", "r²SCAN+rVV10 elastic constants in VASP, 6 runs (98 to 102 atoms): 989 to 2,227 s each on 16 vCPUs (AMD EPYC).", "HSE06 levels in VASP, 4 runs (98 to 102 atoms): 130 to 236 s each on 16 vCPUs (AMD EPYC, Intel Xeon).", "r²SCAN optical spectrum in VASP, 4 runs (98 to 102 atoms): 367 to 1,340 s each on 16 vCPUs (AMD EPYC, Intel Xeon).", "r²SCAN response to a field in VASP, with no result, 2 runs: 7,528 to 8,631 s each on 16 vCPUs (AMD EPYC)."]}